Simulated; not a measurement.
{"formula": "ZrTi2NiPd3As4", "space_group": "Pm", "property": "orbital make-up of the electronic states", "method": {"name": "r²SCAN, with Löwdin's projections of the states", "program": "our DFT code", "known_error": "In our tests on 61 crystals, our DFT code and VASP agreed within 0.05 eV on a centre and 1 point on a share nine times in ten, but another choice of orbitals often changes a share by 10 to 60% of itself, and typically moves a centre by 0.1 eV, or by 0.3 for an early metal's d and 0.7 for a metal's p."}, "notes": ["Our DFT code projects the states on free atoms' orbitals, made orthogonal by Löwdin's method, and our own script averages over energy, so counts and shares are approximate.", "A shell's centre is the mean energy of the middle 80% of its filled states, over all its element's atoms, and its marks are the means around their 10% and 90% points. Its count includes its share of the bonds, so a formally empty shell has one too.", "Energies are from the Fermi level, and states are counted down to −12 eV, or −17 for Zr 4d, Ti 3d, As 4s and As 4p. A shell may have gaps between its marks, so its centre is a mean and needn't be a level. Weight in a distant band can pull a mark far out, and the centre too.", "Densities of states are of both spins, and are converged to about 5%, except beside narrow peaks and in dips. Those at the Fermi level are averaged over about 0.1 eV, so beside a steep edge they take in its tail.", "The rest of the states lies in shells that aren't named, such as most elements' outer s, or in no orbital, as between the atoms. Most metals' empty p shells aren't projected on, so their neighbours' counts and shares take in part of that weight."], "structure": {"cell": {"a": 6.453, "b": 3.792, "c": 7.517, "beta": 90.55}, "sites": [["Zr", "1a", 0, 0, 0], ["Ti", "1a", 0.5009, 0, 0.1287], ["Ti", "1b", 0.9201, 0.5, 0.62], ["Ni", "1b", 0.8263, 0.5, 0.255], ["Pd", "1a", 0.0866, 0, 0.3712], ["Pd", "1a", 0.6108, 0, 0.7352], ["Pd", "1b", 0.3159, 0.5, 0.8696], ["As", "1a", 0.2017, 0, 0.6795], ["As", "1a", 0.6939, 0, 0.4177], ["As", "1b", 0.2338, 0.5, 0.1976], ["As", "1b", 0.7083, 0.5, 0.9488]], "relaxed_in": "r²SCAN", "starting_structure": "a calculated one from the Open Quantum Materials Database"}, "values": {"filled_shells": {"Zr 4d": {"electrons_per_atom": 3.2, "centre_eV": -3.04, "lower_mark_eV": null, "upper_mark_eV": -0.7}, "Ti 3d": {"electrons_per_atom": 2.9, "centre_eV": -2.21, "lower_mark_eV": -5.9, "upper_mark_eV": -0.6}, "Ni 3d": {"electrons_per_atom": 8.9, "centre_eV": -2.07, "lower_mark_eV": -3.8, "upper_mark_eV": -0.9}, "Pd 4d": {"electrons_per_atom": 9.2, "centre_eV": -3.81, "lower_mark_eV": -5.7, "upper_mark_eV": -1.7}, "As 4s": {"electrons_per_atom": 1.6, "centre_eV": -12.08, "lower_mark_eV": -12.8, "upper_mark_eV": -7.5}, "As 4p": {"electrons_per_atom": 3.8, "centre_eV": -4.18, "lower_mark_eV": -6.3, "upper_mark_eV": -1.2}}, "states_at_the_fermi_level_per_eV_per_atom": 0.15, "mean_states_per_eV_per_atom_in_ranges_from_the_fermi_level": {"−1.5 to 0 eV": 0.61, "−0.3 to 0 eV": 0.16, "0 to 0.3 eV": 0.45, "0 to 1.5 eV": 0.75}, "shares_at_the_fermi_level_percent": {"Ti 3d": 43, "As 4p": 17, "Pd 4d": 13, "Ni 3d": 11, "Zr 4d": 11, "As 4s": 1, "the rest": 4}, "states_at_the_fermi_level_per_eV_per_atom_of_its_element": {"Zr 4d": 0.17, "Ti 3d": 0.34, "Ni 3d": 0.17, "Pd 4d": 0.071, "As 4s": 0.003, "As 4p": 0.07}}, "ground_state": {"method": "r²SCAN", "program": "our DFT code", "energy_above_hull_meV_per_atom": 30, "magnetic_order": "none"}, "notes_on_the_results": {"notes": ["Part of Zr 4d lies far down, among the s bands, which pull its lower mark down to −7.9 eV, so that isn't given as a value.", "Within 1.5 eV of the Fermi level the density of states, per eV and atom and averaged over about 0.1 eV, is highest (1.03) at −0.70 eV. Within 1.5 eV of the Fermi level it is lowest (0.14) at −0.05 eV."]}, "run_times": {"this_property": ["Our DFT code, r²SCAN single point with density of states (11 atoms, 270 k-points, 1,530-point k-mesh for the density of states): 2.1 min on 16 vCPUs (Intel Xeon)."]}}